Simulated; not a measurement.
{"material": "amorphous Ge₂₉Se₇₁", "family": "selector and phase-change alloys", "design": {"base": "Se", "second": "Ge", "second_percent": 29, "third": null, "third_percent": 0, "fourth": null, "fourth_percent": 0}, "nominal_atomic_percent": {"Ge": 29.0, "Se": 71.0}, "method": "One cell of this glass, which learned potentials quenched from the melt and DFT then relaxed. One cell's values scatter about the glass's. The melts were cooled under a load, which was chosen to bring six trial glasses near their measured densities. So fast a quench leaves more disorder than a real glass has, and the composition may really crystallise or unmix. VASP then calculated the cells in r²SCAN+rVV10 at one k-point, without spin. A cell counts as relaxed if no force is over 0.15 eV/Å. A learned potential proposes how the ions follow a strain or a field, and directions in which it slides are pinned. That can leave one cell's modulus a fifth too high. The moduli are Voigt's averages, an upper bound. Neighbours are counted within 0.4 Å of the sum of their covalent radii but not across four-membered rings, and their means are over the atoms. The mean bond length averages each kind of bond's median. The formation energy is from the elements' crystals and molecules, whose runs had their own cutoff and k-meshes, with no correction. The electrons' responses are plain r²SCAN's. The spectrum is of independent electrons on a finer mesh, with the empty bands raised by HSE06's shift. Tauc's line is fitted where α is 100,000 to 400,000 per cm. The index is at 1550 nm, from that spectrum alone. The index leaves out the defects' absorption, below the Tauc gap or under 0.25 eV in r²SCAN. A nearly gapless cell's index can be a fifth from the others'.", "check_against_measurements": {"summary": "Against measurements on chalcogenide films and glasses, this method's mean error, and its root-mean-square error in a change, were: density 3% low and 4% (32 cases, and 1 with no value); Young's modulus 14% low and 20% (32 cases); index 7% high and 11% (18 cases); dielectric constant κ 4% high and 24% (8 cases, and 2 with no value); Tauc gap 22% low and 29% (27 cases). Over amorphous materials of all sorts, they were 1% high and 2% for 50 bond lengths, and 1% high and 13% for 53 coordination numbers. Between like materials the Tauc gap did no better than predicting no change. There were too few cases to judge dielectric constant κ. No formation energy or thermal conductivity was compared.", "properties": {"density": {"bar": "met", "least_change_taken_as_resolved": "10%"}, "Young's modulus": {"bar": "missed, with an error in a change of 20%, against a bar of 13% and 44% for predicting no change", "least_change_taken_as_resolved": "22%"}, "refractive index": {"bar": "missed, with an error in a change of 11%, against a bar of 3.5% and 22% for predicting no change", "least_change_taken_as_resolved": "13%"}, "mean bond length": {"bar": "missed, with an error in a change of 2.7% among films, against a bar of 2% and 22% for predicting no change", "least_change_taken_as_resolved": "4%"}, "mean coordination number": {"bar": "missed, with an error in a change of 13% (15% among films), against a bar of 10% and 69% for predicting no change", "least_change_taken_as_resolved": "17%"}}, "failed": {"Tauc gap, between like materials": "an error in a change of 29%, against a bar of 9% and 24% for predicting no change"}}, "atoms_in_the_cell": {"Ge": 29, "Se": 71}, "density_g_per_cm3": 4.124, "youngs_modulus_gpa": 12.407, "mean_coordination": 2.58, "mean_bond_length_angstrom": 2.38, "formation_energy_ev_per_atom": -0.174, "bulk_modulus_gpa": 9.676, "shear_modulus_gpa": 4.823, "failures": [], "structure_from_the_learned_potential": {"cubic_cell_side_angstrom": 14.739, "positions_angstrom": {"Ge": [[8.647, 5.476, 9.707], [2.245, 8.569, 14.432], [12.9, 2.326, 14.115], [9.325, 8.926, 8.865], [11.377, 6.636, 7.255], [4.373, 6.829, 6.816], [6.96, 1.131, 6.062], [10.039, 4.536, 13.028], [13.606, 4.089, 5.468], [1.053, 3.089, 1.894], [10.7, 7.401, 0.559], [1.387, 12.074, 13.758], [11.667, 12.838, 3.488], [3.882, 12.163, 8.391], [6.773, 11.902, 1.777], [3.378, 10.975, 1.896], [0.81, 5.897, 8.401], [13.072, 12.078, 6.111], [0.935, 11.468, 8.086], [5.808, 13.147, 11.509], [4.414, 2.932, 0.806], [9.597, 0.688, 4.801], [6.061, 9.35, 7.117], [11.911, 6.163, 3.48], [9.614, 10.985, 1.249], [5.879, 3.698, 8.023], [5.754, 1.373, 13.374], [13.808, 13.835, 13.114], [1.201, 6.708, 11.802]], "Se": [[4.208, 3.166, 13.183], [1.352, 14.111, 12.53], [10.864, 11.624, 5.372], [11.352, 3.569, 4.898], [5.818, 5.091, 6.097], [3.979, 2.239, 7.958], [11.168, 1.595, 6.307], [0.181, 7.623, 13.721], [0.279, 7.693, 9.837], [2.673, 10.238, 9.089], [6.482, 1.781, 0.884], [0.772, 4.363, 11.731], [13.856, 13.302, 4.235], [8.26, 10.661, 3.178], [4.458, 4.844, 2.172], [10.242, 4.006, 10.718], [0.372, 2.285, 5.502], [2.204, 13.189, 7.047], [12.198, 14.696, 11.605], [13.097, 13.578, 7.98], [7.079, 1.596, 11.428], [8.331, 12.708, 0.196], [1.921, 12.716, 1.232], [11.438, 6.411, 13.247], [14.301, 5.809, 4.077], [6.002, 11.69, 7.458], [4.926, 13.891, 13.579], [7.97, 14.158, 11.367], [9.226, 5.935, 1.763], [4.807, 8.572, 5.249], [14.357, 4.044, 0.179], [10.588, 2.722, 14.487], [13.826, 11.496, 13.442], [7.93, 2.279, 4.214], [9.583, 9.273, 14.366], [9.362, 11.22, 9.493], [7.689, 2.211, 8.008], [2.107, 5.093, 2.685], [3.547, 7.124, 11.712], [6.323, 4.789, 10.066], [4.212, 13.91, 9.942], [14.038, 12.203, 9.628], [12.507, 7.955, 1.916], [2.705, 1.465, 1.505], [5.28, 10.525, 0.564], [6.164, 10.802, 11.515], [9.473, 5.198, 7.455], [14.448, 10.198, 6.502], [2.009, 6.392, 6.436], [14.362, 1.796, 3.327], [5.191, 7.885, 8.779], [13.264, 2.053, 11.742], [4.221, 11.748, 3.987], [8.508, 10.975, 11.639], [8.245, 13.878, 5.991], [2.74, 10.351, 12.886], [11.886, 11.489, 1.585], [4.569, 1.23, 5.905], [11.622, 8.309, 8.876], [2.091, 8.968, 2.011], [7.422, 6.328, 0.314], [8.395, 7.653, 10.647], [7.683, 4.759, 13.297], [10.413, 14.69, 2.741], [11.492, 7.819, 5.26], [1.781, 4.097, 9.611], [3.874, 6.875, 14.02], [8.343, 8.825, 6.684], [13.307, 5.004, 7.765], [5.42, 13.486, 2.933], [13.313, 0.245, 0.434]]}}, "structure_relaxed_by_dft": {"cubic_cell_side_angstrom": 14.591, "positions_angstrom": {"Ge": [[8.471, 5.426, 9.565], [2.221, 8.539, 14.335], [12.778, 2.389, 13.933], [9.207, 8.83, 8.727], [11.249, 6.493, 7.219], [4.287, 6.723, 6.698], [6.831, 1.002, 5.963], [9.923, 4.533, 12.847], [13.503, 4.013, 5.418], [1.07, 3.075, 1.867], [10.622, 7.339, 0.559], [1.375, 12.011, 13.586], [11.654, 12.716, 3.456], [3.836, 12.003, 8.35], [6.697, 11.86, 1.812], [3.287, 10.936, 1.956], [0.765, 5.853, 8.34], [12.972, 11.847, 6.093], [0.897, 11.232, 8.123], [5.796, 12.958, 11.445], [4.438, 2.986, 0.781], [9.533, 0.655, 4.783], [6.014, 9.236, 6.981], [11.749, 6.093, 3.431], [9.54, 10.931, 1.237], [5.724, 3.585, 7.895], [5.756, 1.359, 13.248], [13.634, 13.747, 12.903], [1.187, 6.711, 11.707]], "Se": [[4.224, 3.172, 12.999], [1.334, 14.049, 12.35], [10.762, 11.471, 5.281], [11.246, 3.492, 4.858], [5.65, 4.935, 5.933], [3.808, 2.133, 7.808], [11.077, 1.581, 6.335], [0.14, 7.623, 13.616], [0.195, 7.653, 9.751], [2.706, 10.028, 9.048], [6.5, 1.819, 0.89], [0.851, 4.352, 11.683], [13.856, 13.059, 4.254], [8.211, 10.621, 3.196], [4.443, 4.903, 2.131], [10.118, 4.001, 10.537], [0.44, 2.219, 5.409], [2.084, 13.026, 7.094], [12.044, 0.071, 11.403], [13.023, 13.39, 7.92], [7.017, 1.533, 11.262], [8.226, 12.621, 0.173], [1.851, 12.668, 1.216], [11.358, 6.382, 13.074], [14.14, 5.727, 3.985], [5.948, 11.567, 7.383], [4.912, 13.744, 13.516], [7.949, 13.955, 11.227], [9.168, 5.843, 1.76], [4.727, 8.462, 5.12], [14.241, 4.091, 0.177], [10.451, 2.721, 14.297], [13.67, 11.399, 13.223], [7.838, 2.218, 4.171], [9.483, 9.2, 14.215], [9.232, 11.129, 9.325], [7.521, 2.078, 7.922], [2.101, 5.044, 2.762], [3.528, 7.15, 11.594], [6.175, 4.67, 9.955], [4.206, 13.752, 9.885], [13.801, 11.97, 9.62], [12.411, 7.921, 1.932], [2.745, 1.489, 1.446], [5.205, 10.398, 0.684], [6.132, 10.604, 11.461], [9.285, 5.14, 7.315], [14.291, 9.932, 6.526], [1.898, 6.41, 6.356], [14.249, 1.706, 3.261], [5.239, 7.704, 8.641], [13.186, 2.132, 11.563], [4.112, 11.778, 4.033], [8.477, 10.811, 11.508], [8.201, 13.635, 5.911], [2.722, 10.284, 12.725], [11.824, 11.429, 1.503], [4.443, 1.13, 5.77], [11.479, 8.156, 8.859], [1.968, 8.949, 2.059], [7.311, 6.238, 0.374], [8.217, 7.607, 10.524], [7.572, 4.759, 13.104], [10.462, 0.029, 2.733], [11.472, 7.721, 5.271], [1.861, 4.13, 9.542], [3.83, 6.821, 13.908], [8.3, 8.749, 6.512], [13.157, 4.839, 7.746], [5.323, 13.474, 2.922], [13.176, 0.299, 0.39]]}}, "run_times": ["melt and quench on a learned NEP in LAMMPS, and an anneal on PET-MAD-S 1.6, 6 runs (100 atoms): 1,033 to 1,195 s each on 4 vCPUs (AMD EPYC).", "r²SCAN+rVV10 relaxation in VASP, 6 runs (100 atoms): 370 to 1,486 s each on 16 vCPUs (AMD EPYC, Intel Xeon).", "r²SCAN response to a field in VASP, 4 runs (100 atoms): 935 to 3,420 s each on 16 vCPUs (AMD EPYC, Intel Xeon).", "r²SCAN+rVV10 force constants in VASP, 4 runs (100 atoms): 425 to 513 s each on 16 vCPUs (AMD EPYC, Intel Xeon).", "r²SCAN+rVV10 elastic constants in VASP, 6 runs (100 atoms): 825 to 1,074 s each on 16 vCPUs (AMD EPYC, Intel Xeon).", "HSE06 levels in VASP, 4 runs (100 atoms): 151 to 190 s each on 16 vCPUs (Intel Xeon).", "r²SCAN optical spectrum in VASP, 4 runs (100 atoms): 423 to 475 s each on 16 vCPUs (Intel Xeon)."]}